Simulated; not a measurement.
{"film": "NiAl", "face": "NiAl(100)", "precursor": "Ni(iPr-dad)2", "co_reactants": ["AlH(CH3)2"], "abbreviations": {"iPr-dad": "1,4-diisopropyl-1,4-diazabutadiene, C8H16N2"}, "about": "A calculated cycle of thermal atomic layer deposition (ALD), in growth on one face of the film itself, so it says nothing of nucleation on another material. Its values are calculated, and use a measurement only where they say so. The precursor and the process may never have been tried, and volatility wasn't calculated. * marks an adsorbed species, (g) a gas and (s) a solid. Formulas show which atoms are joined, and no multiple bonds.", "caveat": "In rev-vdW-DF2's tests of this slab with Cl, CO and an adatom, a finer k-mesh than the energies' moved an energy of adsorption by up to 0.02 eV (1.4%), a wider cell (where the site was the same) by 0.007 eV (0.4%), and more held layers by 0.03 eV (1.9%), where the percentages are of those energies' mean size.", "series": ["Thermal ALD on NiAl(100) with AlH(CH3)2, in which the metal's precursor changes", "Thermal ALD on NiAl(100) from Ni(iPr-dad)2, in which the co-reactant changes", "Thermal ALD from Ni(iPr-dad)2 and AlH(CH3)2, in which the film or its face changes"], "conditions": "Ni(iPr-dad)2 at 10 Pa for 2 s, then AlH(CH3)2 at 100 Pa for 10 s, each followed by 5 s in vacuum. Single AlH(CH3)2 units are in equilibrium with larger molecules, which are taken to land as such units with no barrier.", "method": {"slab": "The slab was cut from the crystal at rev-vdW-DF2's lattice (a = 2.881 Å), and is 8.6 Å thick, with its lowest 57% of atoms held and Al outermost. In rev-vdW-DF2 its surface energy is 26% above that of the lowest face that was tried, (110), at chemical potentials midway between those of the film's equilibria with its two neighbouring solids.", "dft": "Plane-wave PAW DFT in our DFT code. Each adsorbed fragment and each step was calculated alone on a slab about 11 to 14 Å wide. Learned potentials proposed poses and paths, and rev-vdW-DF2 gave the structures and the adsorbates' harmonic vibrations. r²SCAN+rVV10, optB88-vdW and RPBE are single points on those. optB88-vdW is close kin to rev-vdW-DF2, so their agreement shows little. RPBE has no dispersion, and can leave a molecule unbound on those structures, which acts as a false barrier to its landing, so its kinetics means little for bulky precursors.", "network": "The steps were listed by rule: the loss of each ligand, the scissions of small fragments, chosen transfers of H and of ligands, and the ways to volatile products. A step outside that list may be faster. A metal complex or silane that any of our cycles doses is taken only in the pose in which it lands, even where a step makes it on the face. Some have a form that is lower by 0.2 to about 2 eV, so such a step can be far too slow. A larger ligand breaks down only by the one or two routes that a rough search with the learned potential PET-MAD found easiest, and takes H in one order. That choice matters: for one Ru precursor, adding other cycles' carbon fragments cut the growth 7 to 600 times, and the precursor's own deposition thousands of times. The co-reactant by itself runs on all this cycle's steps, which depend on the precursor's ligands, so its own deposit, and whether growth counts as self-limited, can differ greatly between cycles on one face.", "rates": "Harmonic transition-state theory, on the adsorbates' own modes less a saddle's lowest, with those under 50 cm⁻¹ raised to that, and ideal gases with their full entropy. There's no tunnelling, and equivalent paths count once. Diffusion and a molecule's landing in its adsorbed state are assumed to have no barrier. An atom joins or leaves a solid, with no barrier, as a bare adatom. On a flat face a lone one usually lies well above the solid, so the last ligand may leave more easily at a real step or island. A metal atom can also do so with one of the face's O, as at a kink, and in a further run with one halogen. Either can give etching, which may or may not be real. Where DFT's layers of a compound film's own elements, or of Al or Zn, gather into islands, atoms also pass straight between those and the solids, which can speed etching as well as growth, though a step's values are a lone adatom's. Other atoms first have to leave theirs.", "simulation": "Our own mean-field rate equations, with 15 sites a nm² and nothing fitted to measurements, ran from the clean face for up to 100 cycles. Residues can go on building up for thousands, so even a growth that isn't marked as still changing may later fall, or stop. By-products never return, one with a metal, Si or B but no C or H leaves no faster than its vapour pressure in that functional allows (where it isn't also a reactant, and the calculated solids and 100 Pa of O2 can make it up; RPBE's is often many powers of ten above the others', and can give false etching), and the face keeps its structure. In a cycle, residues stay on top and block the face, and a solid that their chemical potentials favour is only noted. The precursor was also run by itself, on the steps that all its cycles on this face share, and once more with its metal's carbides, nitrides, oxides and phosphides free to grow and one atomic layer of the film within reach. Any carbon of its own can also become graphite, with no barrier, in a third such run, and in no other. In those three its own O, and its N except on a nitride, are crowded as its other fragments are. No other solid has a surface of its own, so the model can miss the growth of an oxide that ends a real window. The cycles ended sooner only where they repeated exactly, or were very slow to integrate. Any others are marked as still changing if their deposit varied by over 5% plus 0.005 atoms a nm² in the last 30, unless they swing. A swing's mean can depend on the time steps. The metal and each calculated compound of the film's two elements can grow, with no barrier to nucleation or to mixing, though a bare metal atom reaches a compound only through its pure solid, and one atomic layer of the earlier film can react in each cycle, or in the whole of a reactant's run by itself. Many windows rest on that depth. Bare foreign adatoms that are under 1e-20 a site name no solid, unless the face also holds islands of them, or bare carbon chains.", "crowding": "A fragment's binding weakens as in DFT's layers of it, or of one with the same two or more atoms other than H, and steeply beyond the densest, which a small cell can make too sharp for a large ligand. Any other, and NH3, is raised by the layer's spreading pressure times its van der Waals footprint, and if it's volatile by at most its binding. Any attraction in DFT's layers is left out, unless single atoms gather into islands. A gas with a calculated vapour pressure counts as volatile above 1e-4 Pa, a sharp switch that can itself start or stop the growth. Only this cycle's own layers lend their curves, so another cycle on this face may crowd the same fragment differently. A molecule that may lie on top of the layer takes almost no room, so one that evaporates slowly can pile up past a layer. A metal complex's saddle is raised as its reactants are, and any other by the mean of its two sides. There are no hydrogen bonds between unlike species, so NH3 and H2O are hindered too much. In 5678 of our rev-vdW-DF2 calculations of a fragment or a saddle in a layer of another, made after this rule was chosen, the mean rise was 0.52 eV, and 0.80 eV by this rule, whose mean error was 0.50 eV (77% of the rises' mean size). 40% of those layers were of O, CO, Cl or F, and 75% on pure metals. A full layer can jam, since a step's products need their whole size in it, which can give a false lack of growth. Growth can be very sensitive to those sizes: making one residue 7% smaller cut one cycle's a hundredfold, and giving fragments that differ only in H their own sizes, in place of one, moved some onsets by over 200 K, in several functionals alike. The model also assumes that H crowds only H, that bare metal atoms crowd only each other, that a co-reactant's own O, N, halogen, Si, B, Al or Zn species crowd only each other (but for O beside a halide or oxide precursor), and that all the rest crowd each other. In DFT's layers those groups do crowd each other. The assumption stands in for a real layer's defects and for reactions on top of it, so the groups' amounts can add up to more than a real face holds. One further run has a single group. Where a layer was calculated in two cells, and its lone fragment binds more strongly in the wider one than in the narrower, that gain is left out, as is any smaller repulsion."}, "checks_against_measurements": ["This model missed our pass mark against published processes (70% of each outcome right, and temperatures within 50 K, better than guessing their median and 75% in order). So did an earlier version, whose cases guided its changes. It ran at its own doses, on flat faces, and is fitted to no case, but wasn't built blind to any. Growth counted, self-limited or not, at any temperature that the paper tried, unless one foreign solid stayed favoured. The figures are rev-vdW-DF2's. Its new cases are too few for a pass. Of 6 processes that grew the metal, it grew it in 3, but all of those are just old cases with one more dose. In 6 that grew an oxide or a nitride, it grew no metal, but nothing else either. For 7 precursors, its temperatures of decomposition were a mean 219 K from the published ones (42% of the absolute temperature; +162 K with its sign), or 120 K (23%; +40 K) if their carbon can become graphite, against 85 K for guessing their median. Many of the published ones are only upper bounds, and one is disputed. On the old cases, which are no test of the changes, it grew the metal in 19 of the 24 that did (RPBE in 4, and rev-vdW-DF2 in 2 if every adsorbate crowds every other), and wrongly in 3 of the 11 that didn't. It was off by 78 K (16%; +58 K) in 18 lowest reported temperatures of growth, against 47 K for guessing, and by 267 K (50%; +255 K) in 8 of decomposition, or 126 K (24%; +37 K) with graphite, against 86 K. Temperatures outside 50 to 650 °C count as those ends, and without graphite 9 of the 15 precursors didn't decompose below 650 °C. Most of the processes that grew the metal burn the ligands of Ru, Rh or Ir, and none confirms the model's growth from a chloride, or of a silicide or an aluminide.", "The model also missed our pass mark on published processes for Co, Cu, Ni, Pt, W and four nitrides, with no silicide or aluminide among them. They were listed beforehand, but the model was then changed after runs on closely related cycles, and a few weren't calculated. In rev-vdW-DF2 it grew the metal in 13 of 15 that did (7 if every adsorbate crowds every other, and 4 in RPBE), though two of those were only a Cu precursor's own decomposition. The count stayed at 13 until more of nitrogen's steps were added, which made it 14, but that came after these results had been seen, so the gain is no test. It grew the metal in just 2 of 12 more that had been set aside as poorer tests. It grew a conducting nitride in 2 of 10 that did, and only from 450 °C. Of 28 that gave an oxide, another nitride or nothing, it wrongly grew the conductor in 11 (4 with that crowding), and nothing in 14. With O₂ or O₃ as the only co-reactant, all 12 processes of Co, Cu, Ni and W really gave oxides, but it gave the metal in 7. It was off by a mean 122 K (23% of the absolute temperature; +89 K with its sign) in 11 lowest reported temperatures of growth, most of all on the nitrides, against 79 K for guessing their median. In 11 temperatures of decomposition, many only bounds and none on Cu or Ni, it was off by 264 K (51%; +264 K), or 135 K (26%; +84 K) with graphite, against 66 K. Those figures count as 650 °C the 2 that didn't grow below that, and the 7 that didn't decompose (1 with graphite).", "Against the tabulated enthalpies of 26 whole reactions of 12 precursors (halides, carbonyls and RuO₄), for each molecule of precursor, the mean absolute error was 1.57 eV (47% of the mean size) in rev-vdW-DF2, 1.59 (47%) in r²SCAN+rVV10, 1.94 (57%) in optB88-vdW and 1.76 (52%) in RPBE. Every one was too far uphill in every method, so the methods' spread doesn't show this error. VASP repeated three of them in all but RPBE, and was a further 0.05 to 0.36 eV uphill (2% to 13% of the error). In rev-vdW-DF2, 93 differences between them of over 0.3 eV (5.1 on average) were 15% off, and 95% had the right sign. So rev-vdW-DF2 missed our pass mark (0.5 eV and 15%). For 3 that burn two precursors' ligands, the mean absolute error was 5.53 eV (8.9% of the mean size) in rev-vdW-DF2, 4.46 (7.1%) in r²SCAN+rVV10, 5.67 (9.1%) in optB88-vdW and 4.88 (7.8%) in RPBE. So rev-vdW-DF2 missed our pass mark (the same).", "Against 15 barriers of small molecules on Ru, Rh, Ir and NiAl, derived from measurements (three are those of functionals that match molecular beams, one of them RPBE), the mean absolute error was 0.41 eV (46% of the mean size) in rev-vdW-DF2, 0.50 (55%) in r²SCAN+rVV10, 0.35 (39%) in optB88-vdW and 0.16 (18%) in RPBE. On average rev-vdW-DF2 put the 7 from the gas 0.56 eV (77%) too low, the 5 splittings on the surface 0.29 eV (31%) too low and the 3 recombinations 0.28 eV (22%) too high. In rev-vdW-DF2, 29 differences between them of over 0.2 eV (0.87 on average) were 58% off, and 86% had the right sign. So rev-vdW-DF2 missed our pass mark (0.2 eV and 25%, with differences under 50% off and 85% right in sign). RPBE met it. Trends between faces are barely tested. No measured case had a halogen, a precursor or a large ligand, or was on Mo or a silicide.", "Against 9 binding energies of H, O and small molecules on Ru, Rh and Ir, derived from measurements, the mean absolute error was 0.33 eV (29% of the mean size) in rev-vdW-DF2, 0.49 (43%) in r²SCAN+rVV10, 0.33 (29%) in optB88-vdW and 0.29 (25%) in RPBE. In rev-vdW-DF2, all of them were too strong. RPBE's error is mostly that of NH₃ and two alkanes, which it binds too weakly or not at all. In rev-vdW-DF2, 7 differences between them of over 0.2 eV (0.61 on average) were 25% off, and 100% had the right sign. So rev-vdW-DF2 missed our pass mark (0.2 eV and 25%, with differences under 50% off and 85% right in sign). Trends between faces are barely tested. No measured case had a halogen, a precursor or a large ligand, or was on Mo or a compound."], "this_network": {"fragments": 86, "steps": {"with a saddle": 115, "with no saddle on their lowest proposed path": 1, "with an estimated top": 3}, "layers": 15}, "how_steps_are_given": "Each functional's list is the reaction energy and the barrier (electronic, in eV), and log10 of the rate constant per second at 200, 300 and 400 °C. All are for the bare face, and count from reactants that lie apart, so crowding changes them. A rate is the constant times each reactant's coverage, and a landing's is for one site at its dose's pressure. The bonds and the prefactor are rev-vdW-DF2's, and the prefactor goes with the electronic barrier at 300 °C. The lists of fastest steps rank only scissions, chosen transfers and desorption, and not additions or most other reverse steps, which may be faster.", "cycle": {"simulation": "rev-vdW-DF2's at 350 °C", "outcome": "the cycles deposit an excess of the co-reactant's metal, with solid AlN favoured; the co-reactant by itself, from the clean face, goes on depositing its own metal", "route": "A closed route for one unit of film, which doesn't run at any useful rate. It's pieced together from the commonest steps in any of that simulation's cycles, with a preference for taking up a co-reactant and for ordinary by-products.", "net": {"reaction": "Ni(iPr-dad)2(g) + 3/4 [AlH(CH3)2]2(g) → NiAl(s) + 1/2 Al(CH3)3(g) + 4 CH3CH(CH3)NCH2(g) + 1/2 CH3CCH(g)", "electronic energy, and free energy at 200, 300 and 400 °C with each gas at 1 bar, in eV": {"rev-vdW-DF2": [1.52, -1.39, -1.98, -2.55], "r²SCAN+rVV10": [1.74, -1.17, -1.75, -2.32], "optB88-vdW": [1.81, -1.11, -1.69, -2.26], "RPBE": [0.04, -2.88, -3.46, -4.03]}, "by_other_methods": {"about": "Enthalpy at 298 K, partly from measurement. The gases and the solid's free atoms are in each method, in Gaussians, with rev-vdW-DF2's vibrations. The atoms condense by their elements' measured enthalpies of sublimation (CRC Handbook, 2000), and a compound forms from its elements in rev-vdW-DF2. It has no spin–orbit coupling, whose lowering of a heavy atom would put deposition further downhill. No rate or simulation uses it. Against the tabulated enthalpies of 12 reductions of gaseous halides and oxides by H₂, the mean absolute error was 0.46 eV (20% of the mean size) in ωB97M-V, 0.55 (23%) in ωB97M(2) and 0.35 (15%) in CCSD(T). So ωB97M-V missed our pass mark (0.5 eV and 15%). On the 26 reactions by which the slabs' methods were checked, the mean absolute error was 0.72 eV (21% of the mean size) in ωB97M-V, 0.85 (25%) in ωB97M(2) and 0.32 (9.4%) in CCSD(T). On the 3 that burn ligands, the mean absolute error was 1.68 eV (2.7% of the mean size) in ωB97M-V, 1.68 (2.7%) in ωB97M(2) and 0.32 (2.1%) in CCSD(T) (on the 1 that gave a value). No scored case had Rh or Ir. The double hybrid ωB97M(2) can break down on Ni and Co complexes: it gives 4.0 eV for Ni(CO)4 → Ni + 4 CO, over twice CCSD(T)'s 1.9. No scored case had Co.", "enthalpy_at_25_°C_eV": {"ωB97M(2)": 1.21}}}, "doses": [{"dose": "Ni(iPr-dad)2", "sum": "Ni(iPr-dad)2(g) + Al* + 2 CH2* → NiAl(s) + 4 CH3CH(CH3)NCH2(g) + 2 C*", "steps": [{"step": "Ni(iPr-dad)2(g) → Ni(iPr-dad)2*", "rev-vdW-DF2": [-2.64, 0.0, 3.6, 3.6, 3.6], "r²SCAN+rVV10": [-3.55, 0.0, 3.6, 3.6, 3.6], "optB88-vdW": [-2.91, 0.0, 3.6, 3.6, 3.6], "RPBE": [0.0, 0.0, -3.8, -3.8, -3.7]}, {"step": "Ni(iPr-dad)2* → Ni(iPr-dad)* + iPr-dad*", "note": "Its top isn't a converged saddle, but is held where a learned potential's was. In DFT further bonds parted beyond its top.", "rev-vdW-DF2": [-4.69, 0.09, 11.7, 11.9, 12.0], "r²SCAN+rVV10": [-4.19, 0.21, 10.5, 10.8, 11.1], "optB88-vdW": [-4.62, 0.11, 11.5, 11.7, 11.9], "RPBE": [-4.47, 0.17, 10.9, 11.2, 11.4], "log10_prefactor": 12.7}, {"step": "Ni(iPr-dad)* → Ni* + iPr-dad*", "rev-vdW-DF2": [-0.37, 5.1, 6.3, 7.3], "r²SCAN+rVV10": [-0.23, 0.88, 3.8, 5.3, 6.4], "optB88-vdW": [-0.47, 0.71, 5.7, 6.9, 7.7], "RPBE": [-0.38, 0.84, 4.3, 5.7, 6.7], "bonds_at_the_saddle": "Ni–C 2.92 Å", "log10_prefactor": 13.1}, {"step": "iPr-dad* → 2 CH3CH(CH3)NCH*", "times": "2", "rev-vdW-DF2": [-0.91, 0.81, 4.9, 6.4, 7.4], "r²SCAN+rVV10": [-0.91, 0.87, 4.2, 5.8, 7.0], "optB88-vdW": [-0.98, 0.78, 5.2, 6.6, 7.6], "RPBE": [-1.03, 0.72, 5.9, 7.2, 8.1], "bonds_at_the_saddle": "C–C 2.03 Å", "log10_prefactor": 13.5}, {"step": "CH2* → CH* + H*", "times": "2", "rev-vdW-DF2": [0.05, 1.64, -2.3, 0.5, 2.5], "r²SCAN+rVV10": [0.01, 1.76, -3.5, -0.5, 1.6], "optB88-vdW": [0.02, 1.67, -2.6, 0.3, 2.3], "RPBE": [0.07, 1.71, -3.0, -0.1, 2.0], "bonds_at_the_saddle": "C–H 1.61 Å", "log10_prefactor": 15.0}, {"step": "CH* → C* + H*", "times": "2", "rev-vdW-DF2": [-0.13, 1.45, -1.0, 1.5, 3.3], "r²SCAN+rVV10": [-0.22, 1.47, -1.2, 1.3, 3.1], "optB88-vdW": [-0.16, 1.49, -1.5, 1.1, 2.9], "RPBE": [0.04, 1.63, -3.0, -0.1, 1.9], "bonds_at_the_saddle": "C–H 1.73 Å", "log10_prefactor": 14.2}, {"step": "CH3CH(CH3)NCH* + H* → CH3CH(CH3)NCH2*", "times": "4", "rev-vdW-DF2": [0.33, 0.98, 2.8, 4.6, 5.9], "r²SCAN+rVV10": [0.31, 1.0, 2.6, 4.4, 5.7], "optB88-vdW": [0.39, 1.05, 2.1, 4.0, 5.4], "RPBE": [0.26, 0.89, 3.8, 5.4, 6.6], "bonds_at_the_saddle": "C–H 1.55 Å", "log10_prefactor": 13.2}, {"step": "CH3CH(CH3)NCH2* → CH3CH(CH3)NCH2(g)", "times": "4", "rev-vdW-DF2": [2.76, 2.76, -10.6, -5.6, -2.1], "r²SCAN+rVV10": [2.96, 2.96, -12.8, -7.4, -3.7], "optB88-vdW": [2.85, 2.85, -11.6, -6.4, -2.8], "RPBE": [1.66, 1.66, 1.1, 4.0, 6.1], "log10_prefactor": 18.6}, {"step": "Ni* → Ni(s)", "reaction_energy_eV": {"rev-vdW-DF2": 0.21, "r²SCAN+rVV10": -0.05, "optB88-vdW": 0.28, "RPBE": 0.38}}, {"step": "Ni(s) + Al* → NiAl(s)", "reaction_energy_eV": {"rev-vdW-DF2": -0.79, "r²SCAN+rVV10": -0.84, "optB88-vdW": -0.71, "RPBE": -0.78}}]}, {"dose": "AlH(CH3)2", "sum": "3/4 [AlH(CH3)2]2(g) + 2 C* → 1/2 Al(CH3)3(g) + Al* + 1/2 CH3CCH(g) + 2 CH2*", "steps": [{"step": "[AlH(CH3)2]2(g) → 2 AlH(CH3)2*", "times": "3/4", "rev-vdW-DF2": [-2.8, 0.0, 4.8, 4.4, 2.9], "r²SCAN+rVV10": [-3.14, 0.0, 4.9, 4.8, 4.2], "optB88-vdW": [-2.72, 0.0, 4.8, 4.5, 3.1], "RPBE": [-1.59, 0.0, 4.7, 3.1, 1.5]}, {"step": "AlH(CH3)2* → Al(CH3)2* + H*", "times": "1/2", "rev-vdW-DF2": [-0.11, 0.43, 9.4, 10.1, 10.6], "r²SCAN+rVV10": [-0.07, 0.52, 8.3, 9.2, 9.9], "optB88-vdW": [-0.13, 0.42, 9.4, 10.1, 10.6], "RPBE": [-0.17, 0.42, 9.4, 10.1, 10.6], "bonds_at_the_saddle": "Al–H 3.35 Å", "log10_prefactor": 13.8}, {"step": "AlH(CH3)2* → AlH(CH3)* + CH3*", "rev-vdW-DF2": [-0.66, 0.0, 12.6, 12.6, 12.6], "r²SCAN+rVV10": [-0.63, 0.02, 12.4, 12.4, 12.4], "optB88-vdW": [-0.71, 0.0, 12.7, 12.7, 12.7], "RPBE": [-0.81, 0.0, 12.7, 12.7, 12.6], "bonds_at_the_saddle": "Al–C 2.36 Å", "log10_prefactor": 12.6}, {"step": "AlH(CH3)* → AlH* + CH3*", "rev-vdW-DF2": [-0.22, 0.72, 4.8, 6.0, 6.9], "r²SCAN+rVV10": [-0.16, 0.81, 3.7, 5.2, 6.2], "optB88-vdW": [-0.27, 0.71, 4.9, 6.1, 7.0], "RPBE": [-0.18, 0.88, 3.0, 4.6, 5.7], "bonds_at_the_saddle": "Al–C 3.27 Å", "log10_prefactor": 12.3}, {"step": "Al(CH3)2* + CH3* → Al(CH3)3*, with no saddle by assumption", "times": "1/2", "note": "Many starts of Al(CH3)3* fell apart as they relaxed on the learned potential PET-MAD, so the simulation lets it split and rejoin with no saddle, beside any path that has one. DFT didn't test that.", "reaction_energy_eV": {"rev-vdW-DF2": 0.74, "r²SCAN+rVV10": 0.69, "RPBE": 0.96}}, {"step": "Al(CH3)3* → Al(CH3)3(g)", "times": "1/2", "rev-vdW-DF2": [1.49, 1.49, 3.5, 6.1, 7.9], "r²SCAN+rVV10": [1.74, 1.74, 0.9, 3.9, 6.0], "optB88-vdW": [1.47, 1.47, 3.7, 6.2, 8.0], "RPBE": [0.5, 0.5, 13.0, 13.1, 13.1], "log10_prefactor": 19.2}, {"step": "AlH* → Al* + H*", "rev-vdW-DF2": [-0.28, 0.42, 8.7, 9.4, 10.0], "r²SCAN+rVV10": [-0.34, 0.47, 8.2, 9.1, 9.7], "optB88-vdW": [-0.27, 0.46, 8.3, 9.1, 9.7], "RPBE": [-0.15, 0.58, 7.0, 8.1, 8.8], "bonds_at_the_saddle": "Al–H 2.79 Å", "log10_prefactor": 13.2}, {"step": "CH3* → CH2* + H*", "times": "3/2", "rev-vdW-DF2": [-0.2, 1.3, -0.3, 1.8, 3.4], "r²SCAN+rVV10": [-0.18, 1.35, -0.9, 1.4, 2.9], "optB88-vdW": [-0.26, 1.34, -0.7, 1.5, 3.0], "RPBE": [-0.08, 1.41, -1.5, 0.8, 2.5], "bonds_at_the_saddle": "C–H 1.59 Å", "log10_prefactor": 13.2}, {"step": "C* + H* → CH*", "times": "3/2", "rev-vdW-DF2": [0.13, 1.58, -3.3, -0.4, 1.6], "r²SCAN+rVV10": [0.22, 1.69, -4.5, -1.4, 0.8], "optB88-vdW": [0.16, 1.65, -4.1, -1.1, 1.1], "RPBE": [-0.04, 1.6, -3.5, -0.6, 1.5], "bonds_at_the_saddle": "C–H 1.73 Å", "log10_prefactor": 13.5}, {"step": "CH* + H* → CH2*", "rev-vdW-DF2": [-0.05, 1.6, -3.2, -0.3, 1.7], "r²SCAN+rVV10": [-0.01, 1.75, -4.9, -1.7, 0.6], "optB88-vdW": [-0.02, 1.65, -3.8, -0.8, 1.3], "RPBE": [-0.07, 1.65, -3.8, -0.8, 1.3], "bonds_at_the_saddle": "C–H 1.61 Å", "log10_prefactor": 13.7}, {"step": "CH* + C* → CHC*", "times": "1/2", "rev-vdW-DF2": [0.74, 2.26, -11.0, -6.8, -3.9], "r²SCAN+rVV10": [0.91, 2.46, -13.3, -8.7, -5.5], "optB88-vdW": [0.81, 2.29, -11.3, -7.1, -4.1], "RPBE": [0.83, 2.32, -11.7, -7.4, -4.4], "bonds_at_the_saddle": "C–C 2.28 Å", "log10_prefactor": 13.0}, {"step": "CHC* + CH2* → CH2CCH*", "times": "1/2", "rev-vdW-DF2": [-0.27, 1.63, -4.4, -1.4, 0.8], "r²SCAN+rVV10": [-0.31, 1.73, -5.5, -2.3, 0.0], "optB88-vdW": [-0.2, 1.65, -4.7, -1.6, 0.5], "RPBE": [-0.33, 1.6, -4.2, -1.2, 0.9], "bonds_at_the_saddle": "C–C 2.05 Å", "log10_prefactor": 12.9}, {"step": "CH2CCH* + H* → CH3CCH*", "times": "1/2", "rev-vdW-DF2": [0.24, 1.37, -1.4, 1.1, 2.9], "r²SCAN+rVV10": [0.4, 1.47, -2.5, 0.2, 2.1], "optB88-vdW": [0.27, 1.44, -2.2, 0.5, 2.3], "RPBE": [0.11, 1.38, -1.6, 1.0, 2.8], "bonds_at_the_saddle": "C–H 1.56 Å", "log10_prefactor": 13.1}, {"step": "CH3CCH* → CH3CCH(g)", "times": "1/2", "rev-vdW-DF2": [2.89, 2.89, -12.7, -7.4, -3.8], "r²SCAN+rVV10": [2.96, 2.96, -13.5, -8.1, -4.3], "optB88-vdW": [2.94, 2.94, -13.3, -7.9, -4.2], "RPBE": [2.15, 2.15, -4.9, -0.9, 1.8], "log10_prefactor": 17.9}]}]}, "competing_reactions": {"fastest_steps_of_each_reactant_and_ligand": {"Ni(iPr-dad)2*": [{"step": "Ni(iPr-dad)2* → Ni(iPr-dad)* + iPr-dad*", "values": "as above"}, {"step": "Ni(iPr-dad)2* → Ni(CH3CH(CH2)NCHCHNCH(CH3)CH3)(iPr-dad)* + H*", "rev-vdW-DF2": [-4.15, 1.15, 2.2, 4.1, 5.4], "r²SCAN+rVV10": [-3.77, 1.23, 1.4, 3.4, 4.8], "optB88-vdW": [-4.16, 1.21, 1.6, 3.5, 4.9], "RPBE": [-3.34, 1.19, 1.9, 3.8, 5.1], "bonds_at_the_saddle": "C–H 1.55 Å", "log10_prefactor": 14.2}, {"step": "Ni(iPr-dad)2* → Ni(iPr-dad)2(g)", "rev-vdW-DF2": [2.64, 2.64, -7.8, -2.8, 0.6], "r²SCAN+rVV10": [3.55, 3.55, -17.4, -10.8, -6.2], "optB88-vdW": [2.91, 2.91, -10.6, -5.2, -1.4], "RPBE": [0.0, 0.0, 13.0, 13.1, 13.1], "log10_prefactor": 20.4}], "AlH(CH3)2*": [{"step": "AlH(CH3)2* → AlH(CH3)* + CH3*", "values": "as above"}, {"step": "AlH(CH3)2* → Al(CH3)2* + H*", "values": "as above"}, {"step": "AlH(CH3)2* → AlH(CH3)2(g)", "rev-vdW-DF2": [2.17, 2.17, -4.7, -0.8, 1.9], "r²SCAN+rVV10": [2.44, 2.44, -7.5, -3.2, -0.1], "optB88-vdW": [2.15, 2.15, -4.4, -0.6, 2.1], "RPBE": [1.47, 1.47, 2.8, 5.3, 7.1], "log10_prefactor": 18.3}], "iPr-dad*": [{"step": "iPr-dad* → CH3CH(CH3)NCHCH* + CH3CH(CH3)N*", "rev-vdW-DF2": [-0.74, 0.64, 7.0, 8.1, 8.9], "r²SCAN+rVV10": [-0.75, 0.64, 7.0, 8.1, 8.9], "optB88-vdW": [-0.82, 0.59, 7.5, 8.6, 9.3], "RPBE": [-1.13, 0.62, 7.2, 8.3, 9.1], "log10_prefactor": 13.8}, {"step": "iPr-dad* → 2 CH3CH(CH3)NCH*", "values": "as above"}, {"step": "iPr-dad* → CH3CH(CH2)NCHCHNCH(CH3)CH3* + H*", "rev-vdW-DF2": [-0.58, 1.31, -0.2, 2.1, 3.7], "r²SCAN+rVV10": [-0.69, 1.3, -0.1, 2.1, 3.7], "optB88-vdW": [-0.6, 1.41, -1.2, 1.2, 3.0], "RPBE": [-0.53, 1.35, -0.6, 1.7, 3.4], "log10_prefactor": 13.6}, {"step": "iPr-dad* → iPr-dad(g)", "rev-vdW-DF2": [4.16, 4.16, -24.2, -16.5, -11.1], "r²SCAN+rVV10": [4.47, 4.47, -27.5, -19.2, -13.4], "optB88-vdW": [4.34, 4.34, -26.1, -18.0, -12.4], "RPBE": [2.08, 2.08, -2.1, 1.8, 4.4], "log10_prefactor": 20.1}], "CH3*": [{"step": "CH3* → CH2* + H*", "values": "as above"}, {"step": "CH3* → CH3(g)", "rev-vdW-DF2": [2.71, 2.71, -12.1, -7.3, -4.0], "r²SCAN+rVV10": [2.61, 2.61, -11.1, -6.5, -3.3], "optB88-vdW": [2.72, 2.72, -12.2, -7.4, -4.1], "RPBE": [2.31, 2.31, -7.9, -3.9, -1.0], "log10_prefactor": 16.5}]}, "the_precursor_alone": {"about": "One dose and purge of the precursor on the clean face at 400 °C, in rev-vdW-DF2's simulation.", "gases_given_off_less_taken_up_per_nm2": {"H2(g)": 5.4, "Ni(iPr-dad)2(g)": -0.8, "CH3CCH(g)": 0.08, "CH3CH(CH3)NCH2(g)": 0.062, "C2H2(g)": 0.014, "CH3CH2CH3(g)": 0.0057}, "left_on_each_nm2": {"CH2C(CH2)N*": 1.6, "CHCHN*": 1.5, "CH2CCH*": 1.5, "Ni*": 1.1, "Al*": 0.27, "C*": 0.054}, "one_of_its_routes": "Ni(iPr-dad)2(g) → Ni* + 2 CH2C(CH2)N* + 2 CH2CCH* + 2 CHCHN* + 7 H2(g)", "steps": [{"step": "Ni(iPr-dad)2(g) → Ni(iPr-dad)2*", "values": "as above"}, {"step": "Ni(iPr-dad)2* → Ni(iPr-dad)* + iPr-dad*", "values": "as above"}, {"step": "Ni(iPr-dad)* → Ni* + iPr-dad*", "values": "as above"}, {"step": "iPr-dad* → CH3CH(CH3)NCHCH* + CH3CH(CH3)N*", "times": "2", "values": "as above"}, {"step": "CH3CH(CH3)NCHCH* → CH3C(CH3)NCHCH* + H*", "times": "2", "rev-vdW-DF2": [0.27, 0.87, 4.9, 6.2, 7.1], "r²SCAN+rVV10": [0.31, 0.97, 3.8, 5.3, 6.3], "optB88-vdW": [0.24, 0.88, 4.8, 6.1, 7.0], "RPBE": [0.33, 1.11, 2.4, 4.1, 5.3], "bonds_at_the_saddle": "C–H 1.54 Å", "log10_prefactor": 13.8}, {"step": "CH3C(CH3)NCHCH* → CH3CCH3* + CHCHN*", "times": "2", "rev-vdW-DF2": [-0.75, 0.82, 5.3, 6.6, 7.6], "r²SCAN+rVV10": [-0.83, 0.84, 5.1, 6.5, 7.5], "optB88-vdW": [-0.85, 0.75, 6.1, 7.3, 8.2], "RPBE": [-0.65, 1.02, 3.1, 4.9, 6.1], "bonds_at_the_saddle": "N–C 2.25 Å", "log10_prefactor": 13.9}, {"step": "CH3CH(CH3)N* → CH3C(CH3)N* + H*", "times": "2", "rev-vdW-DF2": [-0.41, 0.17, 12.0, 12.1, 12.2], "r²SCAN+rVV10": [-0.47, 0.13, 12.5, 12.5, 12.5], "optB88-vdW": [-0.42, 0.2, 11.7, 11.9, 12.0], "RPBE": [-0.45, 0.31, 10.5, 10.9, 11.2], "bonds_at_the_saddle": "C–H 1.54 Å", "log10_prefactor": 13.6}, {"step": "CH3C(CH3)N* → CH3C(CH2)N* + H*", "times": "2", "rev-vdW-DF2": [-0.44, 0.91, 3.7, 5.1, 6.1], "r²SCAN+rVV10": [-0.51, 1.0, 2.8, 4.3, 5.4], "optB88-vdW": [-0.49, 0.89, 3.9, 5.2, 6.2], "RPBE": [-0.14, 1.12, 1.5, 3.2, 4.5], "bonds_at_the_saddle": "C–H 1.70 Å", "log10_prefactor": 13.1}, {"step": "CH3C(CH2)N* → CH2C(CH2)N* + H*", "times": "2", "rev-vdW-DF2": [-0.96, 0.88, 4.8, 6.1, 7.1], "r²SCAN+rVV10": [-1.03, 1.01, 3.4, 5.0, 6.1], "optB88-vdW": [-1.01, 0.84, 5.1, 6.4, 7.4], "RPBE": [-0.79, 0.97, 3.8, 5.3, 6.4], "bonds_at_the_saddle": "C–H 1.81 Å", "log10_prefactor": 13.9}, {"step": "CH3CCH3* → CH3CCH2* + H*", "times": "2", "rev-vdW-DF2": [-0.29, 0.96, 4.4, 5.9, 7.0], "r²SCAN+rVV10": [-0.38, 0.97, 4.2, 5.8, 6.9], "optB88-vdW": [-0.32, 0.96, 4.4, 5.9, 7.0], "RPBE": [-0.19, 1.07, 3.2, 5.0, 6.2], "bonds_at_the_saddle": "C–H 1.77 Å", "log10_prefactor": 14.4}, {"step": "CH3CCH2* → CH3CCH* + H*", "times": "2", "rev-vdW-DF2": [-0.35, 0.51, 8.5, 9.3, 9.8], "r²SCAN+rVV10": [-0.25, 0.56, 8.0, 8.9, 9.5], "optB88-vdW": [-0.43, 0.48, 8.8, 9.5, 10.0], "RPBE": [-0.31, 0.57, 7.9, 8.8, 9.4], "bonds_at_the_saddle": "C–H 1.76 Å", "log10_prefactor": 13.8}, {"step": "CH3CCH* → CH2CCH* + H*", "times": "2", "rev-vdW-DF2": [-0.24, 1.13, 2.1, 4.0, 5.3], "r²SCAN+rVV10": [-0.4, 1.07, 2.7, 4.5, 5.7], "optB88-vdW": [-0.27, 1.18, 1.6, 3.6, 4.9], "RPBE": [-0.11, 1.27, 0.6, 2.7, 4.2], "bonds_at_the_saddle": "C–H 1.56 Å", "log10_prefactor": 13.9}, {"step": "2 H* → H2*", "times": "7", "rev-vdW-DF2": [1.0, 1.2, 0.7, 2.9, 4.5], "r²SCAN+rVV10": [1.13, 1.35, -0.9, 1.6, 3.4], "optB88-vdW": [1.07, 1.28, -0.2, 2.2, 3.9], "RPBE": [0.84, 1.16, 1.1, 3.3, 4.8], "bonds_at_the_saddle": "H–H 0.83 Å", "log10_prefactor": 13.5}, {"step": "H2* → H2(g)", "times": "7", "rev-vdW-DF2": [0.04, 0.04, 11.3, 11.2, 11.1], "r²SCAN+rVV10": [0.03, 0.03, 11.4, 11.3, 11.2], "optB88-vdW": [0.05, 0.05, 11.2, 11.1, 11.0], "RPBE": [0.0, 0.0, 11.7, 11.5, 11.4], "log10_prefactor": 11.5}]}, "by_thermodynamics": {"about": "Each reactant's most favourable overall reaction by itself or with the film, whatever its rate, among the calculated solids and this network's gases, by rev-vdW-DF2's free energy at 300 °C.", "Ni(iPr-dad)2": {"reaction": "23/2 NiAl(s) + Ni(iPr-dad)2(g) → 5/2 Ni5Al3(s) + 4 AlN(s) + 8 C(s) + 8 CH4(g)", "electronic energy, and free energy at 200, 300 and 400 °C with each gas at 1 bar, in eV": {"rev-vdW-DF2": [-13.18, -17.74, -18.55, -19.34], "r²SCAN+rVV10": [-13.68, -18.25, -19.06, -19.84], "optB88-vdW": [-14.22, -18.79, -19.6, -20.38], "RPBE": [-11.98, -16.54, -17.35, -18.14]}, "agreement": "The functionals agree on the sign at 300 °C, where they differ by up to 2.25 eV, or 12% of its mean size."}, "AlH(CH3)2": {"reaction": "2 NiAl(s) + AlH(CH3)2(g) → Ni2Al3(s) + 1/4 C(s) + 7/4 CH4(g)", "electronic energy, and free energy at 200, 300 and 400 °C with each gas at 1 bar, in eV": {"rev-vdW-DF2": [-2.04, -1.97, -1.98, -1.99], "r²SCAN+rVV10": [-2.14, -2.07, -2.08, -2.09], "optB88-vdW": [-1.98, -1.91, -1.92, -1.93], "RPBE": [-1.93, -1.87, -1.88, -1.88]}, "agreement": "The functionals agree on the sign at 300 °C, where they differ by up to 0.20 eV, or 10% of its mean size."}}, "decomposition_in_the_gas": {"method": "Single points in Gaussian bases in our DFT code, on PBE0-D3(BJ) structures, for the single steps that a search with the learned potential OrbMol-v2 found likeliest. Saddles have transition-state theory's rates, and bonds that break without one a ceiling, from rejoining at every collision. The rates are for 10 Pa of the vapour in 100 Pa of N2, and are forward ones alone, so less is lost where the products rejoin. Surfaces, chains and routes of several steps aren't counted, and can be far faster. Against 5 measured rates of silanes' and aluminium alkyls' eliminations at high pressure, the rates were off by a mean factor of 18.1 in ωB97M-V, 19.8 in PBE0-D3(BJ) and 86.0 in r²SCAN-D4. As free-energy barriers, in ωB97M-V, 8 differences between them of over 0.2 eV (0.68 on average) were 29% off, and 100% had the right sign. So ωB97M-V missed our pass mark (tenfold, with differences under 50% off and 85% right in sign). No transition metal's rate was checked, nor the slowing at low pressure. These rates aren't in the simulation.", "Ni(iPr-dad)2": {"fastest_at_400_°C": "Ni(iPr-dad)2 → Ni(iPr-dad) + iPr-dad", "doubts": ["Some of these results are doubtful; see the notes after them."], "log10 of a ceiling on the calculated channels' forward rate per second at 200, 300 and 400 °C": {"ωB97M-V": [-4.8, -0.2, 3.0], "PBE0-D3(BJ)": [-4.6, -0.4, 2.6], "r²SCAN-D4": [-3.1, 0.8, 3.5], "ωB97M(2)": [-3.0, 1.3, 4.3]}, "notes_on_the_results": {"doubts": ["The fastest channel, Ni(iPr-dad)2 → Ni(iPr-dad) + iPr-dad, needs a change of spin, so its real rate may be lower by many powers of ten."]}}, "AlH(CH3)2": {"fastest_at_400_°C": "AlH(CH3)2 → AlH(CH3) + CH3", "log10 of a ceiling on the calculated channels' forward rate per second at 200, 300 and 400 °C": {"ωB97M-V": [-20.9, -14.0, -9.5], "PBE0-D3(BJ)": [-19.9, -12.5, -7.8], "r²SCAN-D4": [-18.8, -11.5, -6.9], "ωB97M(2)": [-21.1, -13.9, -9.3], "CCSD(T)": [-20.2, -13.2, -8.7]}, "notes_on_the_results": {"doubts": ["The splitting of Al2H2(CH3)4 or Al3H3(CH3)6 isn't counted as decomposition. In ωB97M-V, under 0.1% of the formula units in 10 Pa are single AlH(CH3)2 at 100 °C, and 99.9% at 400 °C. The total lacks their reactions with each other, and the oligomers' own channels."]}}}}, "simulated_growth": {"about": "Simulated every 25 °C. Growth is the metal's atoms a nm² in the last cycle, and counts from 0.15. It's unlimited, as in chemical vapour deposition, if it's over 30 or if a dose of the precursor by itself still deposits over a quarter as much after 200 to 1,900 s of it, on the shared steps, which lack any traps or routes that this cycle's add. That deposit may then still be changing, by tenfold or more. What one reactant deposits otherwise is named at about that share, and etching is a net loss of the metal. Such rates assume an endless supply of gas. Self-limited growth needn't be saturated, since the cycle may clear the residues that stop a reactant by itself. A window is where growth is self-limited, the metal's share of the deposit is within 9 at.% of the film's, the precursor doesn't go on depositing with its residues, and no foreign solid is named. One is named only if it's favoured at the end of every dose (in unlimited growth, of the precursor's), among the elements and the incomplete set of compounds, nearly all binary, that were calculated. The face also has to hold over one atom a nm² of each of its foreign elements, even if only in whole ligands, so a solid may be favoured within a window too. Of several, the one that gains most for each of its atoms is named, though another may be more stable. All four functionals put every checked deposition from a halide, a carbonyl or RuO4 too far uphill, by about half of its enthalpy's mean size, so a lack of growth, or etching, may be false even where they agree.", "doubt": "The precursor's carbon has no sink in the model's main runs, so any that stays shuts the face, and limits the growth by assumption. A lack of deposition by the precursor alone, or a window's upper end, is therefore no sign that it's stable. In the other limit, if its carbon can also become graphite with no barrier, which may be too easy, the precursor alone still stops up to 650 °C in rev-vdW-DF2. Other residues, or fragments that don't reach bare C, can still shut the face, so that is no sign of stability either. In rev-vdW-DF2 and optB88-vdW the equations couldn't be integrated at some temperatures up to 400 °C, which count as giving no growth.", "rev-vdW-DF2": {"outcomes": {"50 to 75 °C": "no growth of NiAl, with solid C favoured; the co-reactant by itself, from the clean face, goes on depositing its own metal", "100 to 150 °C": "the cycles deposit an excess of the co-reactant's metal, with solid AlN favoured; the co-reactant by itself, from the clean face, goes on depositing its own metal", "175 to 250 °C": "the cycles deposit an excess of the co-reactant's metal, with solid C favoured; the co-reactant by itself, from the clean face, goes on depositing its own metal", "275 to 350 °C": "the cycles deposit an excess of the co-reactant's metal, with solid AlN favoured; the co-reactant by itself, from the clean face, goes on depositing its own metal", "375 to 425 °C": "the equations couldn't be integrated", "450 °C": "the cycles deposit an excess of the co-reactant's metal, with solid C favoured; the co-reactant by itself, from the clean face, goes on depositing its own metal", "475 °C": "the equations couldn't be integrated", "500 to 650 °C": "the cycles deposit an excess of the co-reactant's metal, with solid C favoured; the co-reactant by itself, from the clean face, goes on depositing its own metal"}, "°C": [100, 150, 200, 250, 300, 350], "Ni in a cycle": [0, 0, 0, 0, 0, 0], "Al in a cycle": [430, 7200, 54000, 220000, 560000, 840000], "Ni from the precursor alone, with no sink for its carbon": [0, 0, 0, 0, 0, 0], "Ni from the precursor alone, if its residues can form solids, and its carbon graphite, with no barrier": [0, 0, 0, 0, 0, 0], "atoms from AlH(CH3)2 alone, in one dose after a long exposure of the clean face": [680, 8000, 54000, 220000, 560000, 840000], "still_changing_in_the_last_cycle": "50 to 75 °C", "C left in broken ligands by its first dose": [15, 12, 12, 12, 12, 12], "at_75_°C_where_the_cycles_give_no_growth": {"left_on_each_nm2": {"Al*": 12, "Al(CH3)*": 7.5, "H*": 2.3, "CH2C(CH2)N*": 1.7}}}, "r²SCAN+rVV10": {"outcomes": {"50 °C": "no growth of NiAl, with solid C favoured", "75 to 100 °C": "no growth of NiAl, with solid C favoured; the co-reactant by itself, from the clean face, goes on depositing its own metal", "125 to 175 °C": "the cycles deposit an excess of the co-reactant's metal, with solid AlN favoured; the co-reactant by itself, from the clean face, goes on depositing its own metal", "200 °C": "the cycles deposit an excess of the co-reactant's metal, with solid C favoured; the co-reactant by itself, from the clean face, goes on depositing its own metal", "225 to 450 °C": "the cycles deposit an excess of the co-reactant's metal, with solid AlN favoured; the co-reactant by itself, from the clean face, goes on depositing its own metal", "475 °C": "the equations couldn't be integrated", "500 to 650 °C": "the cycles deposit an excess of the co-reactant's metal, with solid C favoured; the co-reactant by itself, from the clean face, goes on depositing its own metal"}, "°C": [100, 150, 200, 250, 300, 350, 400], "Ni in a cycle": [0, 0, 0, 0, 0, 0, 0], "Al in a cycle": [0.53, 110, 2200, 28000, 140000, 470000, 1000000], "Ni from the precursor alone, with no sink for its carbon": [0, 0, 0, 0, 0, 0, 0], "Ni from the precursor alone, if its residues can form solids, and its carbon graphite, with no barrier": [0, 0, 0, 0, 0, 0, 0], "atoms from AlH(CH3)2 alone, in one dose after a long exposure of the clean face": [3.1, 140, 2600, 29000, 140000, 470000, 1000000], "still_changing_in_the_last_cycle": "75 to 100 °C", "C left in broken ligands by its first dose": [15, 13, 12, 12, 12, 12, 12], "at_100_°C_where_the_cycles_give_no_growth": {"left_on_each_nm2": {"Al*": 10, "H*": 6.3, "AlH2(CH3)*": 5.2, "Al(CH3)*": 2.0}}}, "optB88-vdW": {"outcomes": {"50 °C": "no growth of NiAl, with solid AlN favoured; the co-reactant by itself, from the clean face, goes on depositing its own metal", "75 to 225 °C": "the cycles deposit an excess of the co-reactant's metal, with solid AlN favoured; the co-reactant by itself, from the clean face, goes on depositing its own metal", "250 to 275 °C": "the cycles deposit an excess of the co-reactant's metal, with solid C favoured; the co-reactant by itself, from the clean face, goes on depositing its own metal", "300 to 350 °C": "the cycles deposit an excess of the co-reactant's metal, with solid AlN favoured; the co-reactant by itself, from the clean face, goes on depositing its own metal", "375 °C": "the equations couldn't be integrated", "400 to 475 °C": "the cycles deposit an excess of the co-reactant's metal, with solid C favoured; the co-reactant by itself, from the clean face, goes on depositing its own metal", "500 °C": "the equations couldn't be integrated", "525 to 650 °C": "the cycles deposit an excess of the co-reactant's metal, with solid C favoured; the co-reactant by itself, from the clean face, goes on depositing its own metal"}, "°C": [100, 150, 200, 250, 300, 350, 400], "Ni in a cycle": [0, 0, 0, 0, 0, 0, 0], "Al in a cycle": [70, 1300, 9800, 48000, 140000, 260000, 350000], "Ni from the precursor alone, with no sink for its carbon": [0, 0, 0, 0, 0, 0, 0], "Ni from the precursor alone, if its residues can form solids, and its carbon graphite, with no barrier": [0, 0, 0, 0, 0, 0, 0], "atoms from AlH(CH3)2 alone, in one dose after a long exposure of the clean face": [100, 1300, 9800, 48000, 140000, 260000, 350000], "still_changing_in_the_last_cycle": "50 to 75 °C", "C left in broken ligands by its first dose": [14, 12, 12, 12, 12, 12, 12], "at_50_°C_where_the_cycles_give_no_growth": {"left_on_each_nm2": {"Al*": 6.6, "H*": 6.1, "Al(CH3)*": 4.6, "AlH2(CH3)*": 2.1}}}, "RPBE": {"outcomes": {"50 °C": "the cycles deposit an excess of the co-reactant's metal; the co-reactant by itself, from the clean face, goes on depositing its own metal", "75 to 100 °C": "no growth of NiAl", "125 °C": "no growth of NiAl; the co-reactant by itself, from the clean face, goes on depositing its own metal", "150 to 650 °C": "the cycles deposit an excess of the co-reactant's metal, with solid C favoured; the co-reactant by itself, from the clean face, goes on depositing its own metal"}, "°C": [100, 150, 200, 250, 300, 350, 400], "Ni in a cycle": [0, 0, 0, 0, 0, 0, 0], "Al in a cycle": [0.12, 3.8, 65, 790, 6200, 31000, 64000], "Ni from the precursor alone, with no sink for its carbon": [0, 0, 0, 0, 0, 0, 0], "Ni from the precursor alone, if its residues can form solids, and its carbon graphite, with no barrier": [0, 0, 0, 0, 0, 0, 0], "atoms from AlH(CH3)2 alone, in one dose after a long exposure of the clean face": [0.091, 3.8, 65, 790, 6200, 31000, 64000], "still_changing_in_the_last_cycle": "100 °C", "C left in broken ligands by its first dose": [0, 0, 0, 0, 0, 0, 0], "at_125_°C_where_the_cycles_give_no_growth": {"left_on_each_nm2": {"Al*": 11, "Al(CH3)*": 5.8, "CH3*": 2.4, "CH2*": 1.6}, "most_limiting_step": "The face is still slowly filling with C, of which the doses remove less than they bring."}}, "rev-vdW-DF2, if every adsorbate crowds every other": {"50 °C": "no growth of NiAl", "75 °C": "no growth of NiAl, with solid AlN favoured", "100 to 200 °C": "no growth of NiAl, with solid AlN favoured; the co-reactant by itself, from the clean face, goes on depositing its own metal", "225 to 275 °C": "the cycles deposit an excess of the co-reactant's metal, with solid AlN favoured; the co-reactant by itself, from the clean face, goes on depositing its own metal", "300 to 325 °C": "the cycles deposit an excess of the co-reactant's metal, with solid C favoured; the co-reactant by itself, from the clean face, goes on depositing its own metal", "350 to 475 °C": "the cycles deposit an excess of the co-reactant's metal, with solid AlN favoured; the co-reactant by itself, from the clean face, goes on depositing its own metal", "500 to 650 °C": "the cycles deposit an excess of the co-reactant's metal, with solid C favoured; the co-reactant by itself, from the clean face, goes on depositing its own metal"}}, "one_simulated_cycle": {"about": "Cycle 79 of rev-vdW-DF2's simulation at 350 °C, on each nm². Only the largest amounts are given.", "doses": [{"dose": "Ni(iPr-dad)2", "gases_given_off_less_taken_up": {"H2(g)": 0.55, "Al(CH3)3(g)": 0.045}, "left_after_its_purge": {"Al*": 11, "Al(CH3)*": 5.1, "C*": 2.7, "CH2C(CH2)N*": 1.6, "CHCHN*": 1.5, "CH2*": 0.083}, "change_in_solids": {"Al(s)": 0.16}}, {"dose": "AlH(CH3)2", "gases_given_off_less_taken_up": {"AlH(CH3)2(g)": -2500000, "Al(CH3)3(g)": 1700000, "H2(g)": 1300000, "[AlH(CH3)2]2(g)": -4100, "AlH2(CH3)(g)": 270, "CH4(g)": 230, "CH3(g)": 23}, "left_after_its_purge": {"Al*": 11, "Al(CH3)*": 5.2, "C*": 2.1, "CH2C(CH2)N*": 1.6, "CHCHN*": 1.5, "CH2*": 0.64}, "change_in_solids": {"Al(s)": 840000}}]}, "simulated_window_up_to_400_°C": {"rev-vdW-DF2": "none", "r²SCAN+rVV10": "none", "optB88-vdW": "none", "RPBE": "none", "agreement": "No functional has one.", "rev-vdW-DF2, if every adsorbate crowds every other": "none"}}